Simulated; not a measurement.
{"series": "Binding of SO₄²⁻, to give Al(III) with n × sulfate, at a net charge of +3 − 2n", "what_changes": "the number of ligands, n", "about": "These values are gathered from the members' own records, and the series may have further members that aren't given here. A pair of members is compared in the methods that have both. The methods disagree on it if two put it in opposite orders, each by more than any stated margin, and it's otherwise too close to tell if one is within that margin. Signs are counted likewise. A percentage is null where the mean size is within the margin. Agreement between methods doesn't show that they're right.", "quantities": [{"quantity": "log₁₀ K of binding, with 12 outer waters", "methods_and_checks": ["Single points in def2-TZVPD and SMD water, with any CCSD(T) in a local approximation (DLPNO) and near its basis limit, on B3LYP-D4's structures and vibrations of the lowest forms that a learned potential proposed, at 25 °C. Any CCSD(T) has ωB97M-V's outer waters. All methods share their arrangements, which scatter by about 6 kJ/mol a solute, so small differences between members may be chance. Against 553 binding constants that were measured, or follow from measured constants, ωB97M-V's values with 12 outer waters were 2.5 powers of ten off on average (50% of their mean size), with a mean error of +1.8. The other methods' average misses were: PBE0-D3(BJ) 3.3, r²SCAN-D4 2.9, CCSD(T) 2.5 (on 131). Between like-charged cases that differ only in the ion or the ligand, the 2741 changes were off by 67% of their measured mean size, and 92% of the 1754 of a power of ten or more had the right sign. Within one oxidation state, the 2708 changes were off by 67% of their measured mean size, and 92% of the 1736 of a power of ten or more had the right sign. The check of ωB97M-V, whose marks were 2 powers of ten, 50% and 85%, was missed."], "members": [{"member": "n = 1", "note": "[Al(H₂O)₆]³⁺ + SO₄²⁻ ⇌ [Al(SO₄)(H₂O)₅]⁺ + H₂O.", "ωB97M-V": 4.3, "PBE0-D3(BJ)": 6.5, "r²SCAN-D4": 5.2, "CCSD(T)": 5.1}, {"member": "n = 2", "note": "[Al(SO₄)(H₂O)₅]⁺ + SO₄²⁻ ⇌ [Al(SO₄)₂(H₂O)₄]⁻ + H₂O.", "ωB97M-V": 1.7, "PBE0-D3(BJ)": 2.8, "r²SCAN-D4": 1.6, "CCSD(T)": 2.6}], "agreement": {"margin": 0.5, "all methods": {"on_each_member's_sign": {"agree": 2, "disagree": 0}, "on_each_pair's_order": {"agree": 1, "disagree": 0}}, "PBE0-D3(BJ) against ωB97M-V": {"on_each_member's_sign": {"agree": 2, "disagree": 0}, "on_each_pair's_order": {"agree": 1, "disagree": 0}, "mean_difference": 1.65, "mean_absolute_difference_as_percent_of_the_mean_size": 55.0, "mean_absolute_difference_in_changes_between_members_as_percent_of_their_mean_size": 42.3}, "r²SCAN-D4 against ωB97M-V": {"on_each_member's_sign": {"agree": 2, "disagree": 0}, "on_each_pair's_order": {"agree": 1, "disagree": 0}, "mean_difference": 0.4, "mean_absolute_difference_as_percent_of_the_mean_size": 16.7, "mean_absolute_difference_in_changes_between_members_as_percent_of_their_mean_size": 38.5}, "CCSD(T) against ωB97M-V": {"on_each_member's_sign": {"agree": 2, "disagree": 0}, "on_each_pair's_order": {"agree": 1, "disagree": 0}, "mean_difference": 0.85, "mean_absolute_difference_as_percent_of_the_mean_size": 28.3, "mean_absolute_difference_in_changes_between_members_as_percent_of_their_mean_size": 3.8}}}, {"quantity": "log₁₀ K of binding, with no outer waters", "methods_and_checks": ["Single points in def2-TZVPD and SMD water, with any CCSD(T) in a local approximation (DLPNO) and near its basis limit, on B3LYP-D4's structures and vibrations of the lowest forms that a learned potential proposed, at 25 °C. Each species' form was chosen by ωB97M-V, allowing for outer waters, and so needn't be its lowest without them, or in another method. Against 553 binding constants that were measured, or follow from measured constants, ωB97M-V's values with no outer waters were 9.3 powers of ten off on average (185% of their mean size), with a mean error of +9.3. The other methods' average misses were: PBE0-D3(BJ) 10.0, r²SCAN-D4 10.1, LC-ωPBE-D3(BJ) 10.4, CCSD(T) 9.1 (on 188). Between like-charged cases that differ only in the ion or the ligand, the 2741 changes were off by 121% of their measured mean size, and 93% of the 1754 of a power of ten or more had the right sign. Within one oxidation state, the 2708 changes were off by 120% of their measured mean size, and 93% of the 1736 of a power of ten or more had the right sign. The check of ωB97M-V, whose marks were 2 powers of ten, 50% and 85%, was missed."], "members": [{"member": "n = 1", "note": "[Al(H₂O)₆]³⁺ + SO₄²⁻ ⇌ [Al(SO₄)(H₂O)₅]⁺ + H₂O.", "ωB97M-V": 17.2, "PBE0-D3(BJ)": 18.4, "r²SCAN-D4": 18.6, "LC-ωPBE-D3(BJ)": 17.6, "CCSD(T)": 18.0}, {"member": "n = 2", "note": "[Al(SO₄)(H₂O)₅]⁺ + SO₄²⁻ ⇌ [Al(SO₄)₂(H₂O)₄]⁻ + H₂O.", "ωB97M-V": 13.3, "PBE0-D3(BJ)": 14.3, "r²SCAN-D4": 14.6, "LC-ωPBE-D3(BJ)": 13.5, "CCSD(T)": 14.1}], "agreement": {"margin": 0.5, "all methods": {"on_each_member's_sign": {"agree": 2, "disagree": 0}, "on_each_pair's_order": {"agree": 1, "disagree": 0}}, "PBE0-D3(BJ) against ωB97M-V": {"on_each_member's_sign": {"agree": 2, "disagree": 0}, "on_each_pair's_order": {"agree": 1, "disagree": 0}, "mean_difference": 1.1, "mean_absolute_difference_as_percent_of_the_mean_size": 7.2, "mean_absolute_difference_in_changes_between_members_as_percent_of_their_mean_size": 5.1}, "r²SCAN-D4 against ωB97M-V": {"on_each_member's_sign": {"agree": 2, "disagree": 0}, "on_each_pair's_order": {"agree": 1, "disagree": 0}, "mean_difference": 1.35, "mean_absolute_difference_as_percent_of_the_mean_size": 8.9, "mean_absolute_difference_in_changes_between_members_as_percent_of_their_mean_size": 2.6}, "LC-ωPBE-D3(BJ) against ωB97M-V": {"on_each_member's_sign": {"agree": 2, "disagree": 0}, "on_each_pair's_order": {"agree": 1, "disagree": 0}, "mean_difference": 0.3, "mean_absolute_difference_as_percent_of_the_mean_size": 2.0, "mean_absolute_difference_in_changes_between_members_as_percent_of_their_mean_size": 5.1}, "CCSD(T) against ωB97M-V": {"on_each_member's_sign": {"agree": 2, "disagree": 0}, "on_each_pair's_order": {"agree": 1, "disagree": 0}, "mean_difference": 0.8, "mean_absolute_difference_as_percent_of_the_mean_size": 5.2, "mean_absolute_difference_in_changes_between_members_as_percent_of_their_mean_size": 0.0}}}, {"quantity": "the product's shortest bond from the centre to that ligand, in Å", "methods_and_checks": ["B3LYP-D4 in C-PCM water, with no outer waters. Each species' form was chosen by ωB97M-V, allowing for outer waters, and so needn't be its lowest without them, or in another method."], "members": [{"member": "n = 1", "note": "In [Al(SO₄)(H₂O)₅]⁺.", "B3LYP-D4": 1.842}, {"member": "n = 2", "note": "In [Al(SO₄)₂(H₂O)₄]⁻.", "B3LYP-D4": 1.858}]}]}